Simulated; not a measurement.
{"formula": "Co8RuS8", "space_group": "Fm-3m", "property": "Bader charges", "method": {"name": "r²SCAN, with Bader's analysis of the density", "program": "our DFT code", "known_error": "In our tests on over 100 crystals, our DFT code's and VASP's mean charges of an element differed by 0.01 e in the median, and by about 0.3 e at most, in perchlorates, where our DFT code's match a calculation with all the electrons."}, "notes": ["A Bader charge is not an oxidation state: in a salt it's usually smaller, and in an alloy it also counts how the atoms share the space.", "Our own script averages the atoms' charges, and gives any maximum of the density on a bond between two like atoms of a non-metal or metalloid to those atoms.", "Electrons between the atoms, as in an electride, count as an atom's unless the density has a maximum there.", "The remaining notes are on the crystal's structure and ground state.", "r²SCAN puts the magnetic metals Cr, Fe and Co too low in energy beside many of their compounds, so this crystal's energy above the hull may be too high."], "caution": "The crystal's structure or ground state is in some doubt; see the notes after the results.", "structure": {"cell": {"a": 9.826}, "sites": [["Co", "32f", 0.3748, 0.3748, 0.3748], ["Ru", "4a", 0, 0, 0], ["S", "8c", 0.25, 0.25, 0.25], ["S", "24e", 0.2403, 0, 0]], "relaxed_in": "r²SCAN", "starting_structure": "a calculated one from the Materials Project"}, "values": {"mean_charges_e": {"Co": 0.53, "Ru": 0.65, "S": -0.61}, "mean_basin_volumes_Å3": {"Co": 10.6, "Ru": 14.2, "S": 17.3}}, "ground_state": {"method": "r²SCAN", "program": "our DFT code", "energy_above_hull_meV_per_atom": 17, "magnetic_order": "antiferromagnetic"}, "notes_on_the_results": {"notes": ["The remaining notes are on the crystal's structure and ground state.", "DFT often gives a metal weak moments that the real one lacks, so this one's may not be real.", "In its magnetic order, a distortion strains the crystal by up to 0.3%, which is averaged out in the structure that is given."]}, "run_times": {"this_property": ["Our DFT code, r²SCAN single point with Bader charges (34 atoms, 216 k-points, spin-polarised): 1.8 min on 16 vCPUs (AMD EPYC)."]}}